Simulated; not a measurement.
{"formula": "Cs3Tl2PuO6", "space_group": "C2/m", "property": "magnetic ground state among collinear orders", "method": {"name": "r²SCAN", "program": "dft", "known_error": "On compounds of Ce, Yb and the actinides in our tests, it told rightly whether a magnet has a net moment or is an antiferromagnet in 29 of 41, and gave moments to 30 of 43 that have no magnetic order."}, "notes": ["The moments are spins alone, and a site's is that within a sphere whose radius is about 0.4 of its atom's shortest bond.", "A label such as O1 counts that element's sites, in the structure's order.", "The values with spin–orbit coupling rest on a further run, with no atom moved and the spins started along c. All the others leave it out. A small change in an actinide's spin doesn't show that the coupling matters little.", "A partly filled 5f shell has several states in r²SCAN, and a calculation can end in one that is up to 0.1 eV per atom above the lowest, with another gap and another ranking of the magnetic orders.", "The moments on plutonium are the spins alone, without the orbital moment, which opposes the spin and is usually as large or larger. The real moments on plutonium, and their order, may be quite different, or they may vanish.", "r²SCAN puts the filled 5f levels of plutonium too high and the empty ones too low, so the real gap may be much wider than r²SCAN's, as it was by 1.5 to 2 eV in our tests of three dioxides.", "With spin–orbit coupling a gap in r²SCAN is usually too narrow, so it needn't be nearer the real one than the gap without."], "caution": "Some of these results are doubtful; see the notes after them.", "values": {"magnetic_order": "ferromagnetic", "kind_of_order_is_decided_in_this_method": false, "net_moment_μB_per_formula_unit": 1.0, "magnetisation_T": 0.044, "site_moments_μB": {"Pu": 1.15, "O1": -0.06, "O2": -0.07}, "with_spin_orbit": {"sizes_of_spin_moments_μB": {"Pu": 1.06}, "net_spin_moment_μB_per_formula_unit": 0.96}, "without_it_on_the_same_k_points": {"sizes_of_spin_moments_μB": {"Pu": 1.15}, "net_spin_moment_μB_per_formula_unit": 1.0}, "list_of_orders": [{"order": "spins opposed in all of the Pu–Pu pairs at 6.74 Å and none at 6.96 Å", "energy_meV_per_magnetic_atom": -0.2}, {"order": "spins opposed in all of the Pu–Pu pairs at 6.74 Å and all at 6.96 Å", "energy_meV_per_magnetic_atom": -0.1}, {"order": "spins opposed in half of the Pu–Pu pairs at 6.74 Å and all at 6.96 Å", "energy_meV_per_magnetic_atom": -0.1}, {"order": "spins opposed in half of the Pu–Pu pairs at 6.74 Å and none at 6.96 Å", "energy_meV_per_magnetic_atom": -0.1}, {"order": "parallel spins", "energy_meV_per_magnetic_atom": 0}]}, "structure": {"cell": {"a": 7.151, "b": 11.423, "c": 6.955, "beta": 110.97}, "sites": [["Cs", "2a", 0, 0, 0], ["Cs", "4g", 0, 0.3242, 0], ["Tl", "4h", 0, 0.1864, 0.5], ["Pu", "2d", 0, 0.5, 0.5], ["O", "4i", 0.3505, 0, 0.6813], ["O", "8j", 0.1812, 0.3694, 0.6799]], "relaxed_in": "r²SCAN", "starting_structure": "a calculated one from the Alexandria database"}, "ground_state": {"method": "r²SCAN", "program": "dft", "energy_above_hull_meV_per_atom": 62}, "notes_on_the_results": {"notes": ["By their coarse meshes of k-points, the list's energies can be several meV off.", "The lowest orders that were compared lie within 1 meV per magnetic atom of each other, so in this method the crystal would order only below about 10 K, if at all, unless other pairs of spins couple more strongly.", "The magnetic order is undecided, since the lowest states are too close to rank with confidence. One of them has opposed spins and no net moment, and the values are for another.", "No state is clearly lower than this one, of those found from seven collinear starts. The list's distances and energies, per Pu, are from rougher runs with fewer k-points, on the structure relaxed from parallel spins. With the full k-points, and relaxed only where that promised a gain, the best other state lies 0.2 meV per Pu lower. That is so slight that parallel spins are shown by convention. In the rougher runs, an opposed order at −0.1 meV per Pu has a gap in r²SCAN that is 0.05 eV wider than parallel spins'. The list leaves out further states, from −0.1 up."]}}